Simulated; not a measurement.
{"material": "amorphous CaO on GaAs", "family": "amorphous insulators on silicon, germanium and other cubic channels", "design": {"channel": "GaAs", "host": "Ca", "guest": null, "share": 0.1, "nitrogen": 0}, "what": "one periodic stack of amorphous CaO and GaAs(001), with two interfaces", "formula": "Ca71Ga48As40O83", "method": "A stack is periodic, with two abrupt interfaces on GaAs(001), and has no native oxide, interlayer, hydrogen or fixed charge. Both of the channel's faces end in Ga. The insulator has just enough extra anions to take the electrons of the faces' cut bonds. The insulator was melted and quenched between the faces by the learned potential PET-MAD, with every mass set to 25 u, under restraints that keep the channel whole, its back bonds free of anions, the anions apart and the film unpolarised. Then r²SCAN relaxed it for up to about eight steps at one k-point, with the channel's inner planes held, and lined up the two sides by the potentials at their atoms. The insulator's edges are medians over 6 cells of the glass alone, which PET-MAD quenched and r²SCAN relaxed. They are from PBE0 with 1/ε∞ of exact exchange, in one snapshot of PET-MAD's zero-point and 300 K vibrations. The channel's edges are HSE06's at r²SCAN's lattice, with the valence edge raised as spin–orbit coupling raises r²SCAN's. The code is our DFT code, but for the channel's lattice and spin–orbit shift and the glass's ε∞, which are VASP's.", "check_against_measurements": {"summary": "This method failed its check, against internal photoemission from one group on 12 channels and photoemission from seven groups on silicon. Between channels, a change in the insulator's conduction edge over the channel's valence edge was 0.68 eV off (root mean square), where 0.5 was allowed and predicting no change gives 0.70. A change of insulator was 0.69 eV off for electrons, against 0.64, and 0.87 for holes, against 0.92. Without silica, both were about twice as far off as predicting no change. Against internal photoemission, the conduction edges of insulators other than silica lay 0.5 eV too low on silicon, on average, and 0.5 eV too high on germanium. Barriers for holes were 0.7 eV too high on average, and Al₂O₃'s and HfO₂'s on silicon 0.9 to 2.3 eV too high. Nine of the alloy channels weren't compared, SiGe among them. The channel's gap, which the barrier for electrons subtracts, is unchecked, as are the density, the permittivity and the bonds.", "properties": {}}, "caveats": ["The potential feels no long-range field, and it sets where the ions near the interface end up, and so the interface's dipole. Melting eight pairs again in r²SCAN moved their mean barriers by up to 0.7 eV, and the standard errors leave that out.", "A stack has a gap if r²SCAN gives it over 0.3 eV at its one k-point. The others are averaged in, and the mean is unsound if they are the majority.", "By our own rule, a cell is partly crystallised if its cations' strongest Bragg peak is over half a perfect crystal's. Glassy ones have 0.15 to 0.4 of it, and some lie between.", "The hybrid's gaps of these glasses can miss those of real films by about 2 eV either way. Silica's is 9.9 eV against a measured 8.9 (Afanas'ev and Stesmans, 2000)."], "this_stack": {"electron_barrier_ev": 1.017, "hole_barrier_ev": 2.519, "r2scan_gap_at_one_k_point_ev": 1.751}, "mean_of_all_stacks": {"electron_barrier_ev": 1.295, "hole_barrier_ev": 2.241, "percent_with_a_gap": 100.0}, "partly_crystallised": false, "strongest_bragg_peak_of_the_cations": 0.37, "mean_atom_of_the_channel_faces": {"bonds_to_insulator_anions": 2.0, "bonds_to_insulator_cations": 0.062, "bonds_along_the_face": 0.0, "share_with_under_four_bonds": 0.0}, "largest_force_left_ev_angstrom": 0.088, "quench_ps": 13.8, "structure_from_learned_potential": {"lattice_angstrom": [[11.336, 0.0, 0.0], [0.0, 11.336, 0.0], [0.0, 0.0, 40.473]], "sites_fractional": [["Ga", 0.9851, 0.9765, 0.3542], ["Ga", 0.2691, 0.2523, 0.3507], ["Ga", 0.9945, 0.4767, 0.3527], ["Ga", 0.2591, 0.7766, 0.351], ["Ga", 0.4922, 0.9857, 0.3502], ["Ga", 0.7676, 0.2796, 0.3556], ["Ga", 0.4733, 0.487, 0.3502], ["Ga", 0.7769, 0.7522, 0.3488], ["As", 0.1253, 0.3628, 0.317], ["As", 0.3845, 0.1238, 0.3141], ["As", 0.1234, 0.882, 0.3151], ["As", 0.3658, 0.6287, 0.3162], ["As", 0.6258, 0.3815, 0.3167], ["As", 0.8712, 0.126, 0.3213], ["As", 0.6293, 0.8675, 0.3164], ["As", 0.8888, 0.6182, 0.3148], ["Ga", 0.9963, 0.2445, 0.2818], ["Ga", 0.2517, 0.0029, 0.2799], ["Ga", 0.0033, 0.7512, 0.28], ["Ga", 0.2451, 0.4965, 0.281], ["Ga", 0.505, 0.254, 0.28], ["Ga", 0.7501, 0.0024, 0.2821], ["Ga", 0.4996, 0.7487, 0.2806], ["Ga", 0.7513, 0.5031, 0.2805], ["As", 0.125, 0.125, 0.2451], ["As", 0.375, 0.375, 0.2451], ["As", 0.125, 0.625, 0.2451], ["As", 0.375, 0.875, 0.2451], ["As", 0.625, 0.125, 0.2451], ["As", 0.875, 0.375, 0.2451], ["As", 0.625, 0.625, 0.2451], ["As", 0.875, 0.875, 0.2451], ["Ga", 0.0, 0.0, 0.2101], ["Ga", 0.25, 0.25, 0.2101], ["Ga", 0.0, 0.5, 0.2101], ["Ga", 0.25, 0.75, 0.2101], ["Ga", 0.5, 0.0, 0.2101], ["Ga", 0.75, 0.25, 0.2101], ["Ga", 0.5, 0.5, 0.2101], ["Ga", 0.75, 0.75, 0.2101], ["As", 0.125, 0.375, 0.1751], ["As", 0.375, 0.125, 0.1751], ["As", 0.125, 0.875, 0.1751], ["As", 0.375, 0.625, 0.1751], ["As", 0.625, 0.375, 0.1751], ["As", 0.875, 0.125, 0.1751], ["As", 0.625, 0.875, 0.1751], ["As", 0.875, 0.625, 0.1751], ["Ga", 0.0, 0.25, 0.14], ["Ga", 0.25, 0.0, 0.14], ["Ga", 0.0, 0.75, 0.14], ["Ga", 0.25, 0.5, 0.14], ["Ga", 0.5, 0.25, 0.14], ["Ga", 0.75, 0.0, 0.14], ["Ga", 0.5, 0.75, 0.14], ["Ga", 0.75, 0.5, 0.14], ["As", 0.125, 0.125, 0.105], ["As", 0.375, 0.375, 0.105], ["As", 0.125, 0.625, 0.105], ["As", 0.375, 0.875, 0.105], ["As", 0.625, 0.125, 0.105], ["As", 0.875, 0.375, 0.105], ["As", 0.625, 0.625, 0.105], ["As", 0.875, 0.875, 0.105], ["Ga", 0.0019, 0.9979, 0.07], ["Ga", 0.2525, 0.2478, 0.0687], ["Ga", 0.0018, 0.496, 0.0684], ["Ga", 0.2498, 0.7507, 0.0696], ["Ga", 0.498, 0.0036, 0.0701], ["Ga", 0.7473, 0.2524, 0.0699], ["Ga", 0.4996, 0.5018, 0.0687], ["Ga", 0.7448, 0.7549, 0.0697], ["As", 0.1236, 0.3617, 0.0318], ["As", 0.3885, 0.134, 0.0329], ["As", 0.1284, 0.8773, 0.0341], ["As", 0.3748, 0.6282, 0.033], ["As", 0.6266, 0.3794, 0.0332], ["As", 0.8668, 0.1173, 0.0366], ["As", 0.6189, 0.8817, 0.034], ["As", 0.8647, 0.6248, 0.0349], ["Ga", 0.9618, 0.2546, 0.9999], ["Ga", 0.2722, 0.0046, 0.9987], ["Ga", 0.0116, 0.7227, 0.003], ["Ga", 0.2361, 0.5091, 0.9996], ["Ga", 0.5306, 0.242, 0.9944], ["Ga", 0.7256, 0.0197, 0.9977], ["Ga", 0.4779, 0.7829, 0.9981], ["Ga", 0.7656, 0.4857, 0.9969], ["Ca", 0.6971, 0.2556, 0.4507], ["O", 0.7637, 0.6682, 0.5069], ["Ca", 0.0719, 0.4312, 0.6622], ["Ca", 0.2445, 0.9715, 0.4023], ["O", 0.9531, 0.1844, 0.9591], ["Ca", 0.6636, 0.7247, 0.8577], ["Ca", 0.2684, 0.5633, 0.8032], ["O", 0.7457, 0.1578, 0.6207], ["Ca", 0.6616, 0.7004, 0.675], ["Ca", 0.7094, 0.3086, 0.6586], ["O", 0.023, 0.4519, 0.5008], ["Ca", 0.9959, 0.9899, 0.9628], ["O", 0.2046, 0.4482, 0.5545], ["Ca", 0.0327, 0.4383, 0.9423], ["Ca", 0.0535, 0.4469, 0.4413], ["O", 0.263, 0.4533, 0.4448], ["O", 0.8671, 0.3991, 0.3698], ["O", 0.0382, 0.6369, 0.6275], ["Ca", 0.7417, 0.7435, 0.9562], ["O", 0.4479, 0.453, 0.5128], ["O", 0.1293, 0.2802, 0.6302], ["O", 0.244, 0.7598, 0.9115], ["Ca", 0.424, 0.5877, 0.7049], ["O", 0.4826, 0.262, 0.4467], ["O", 0.2805, 0.1678, 0.3889], ["Ca", 0.0176, 0.5189, 0.5532], ["Ca", 0.6537, 0.4892, 0.8043], ["O", 0.7501, 0.5326, 0.8524], ["Ca", 0.4924, 0.2378, 0.5033], ["Ca", 0.2001, 0.0535, 0.5052], ["O", 0.6935, 0.7104, 0.802], ["O", 0.0697, 0.5362, 0.3884], ["O", 0.584, 0.9071, 0.8797], ["O", 0.3248, 0.6367, 0.7513], ["Ca", 0.9715, 0.2514, 0.5041], ["O", 0.5376, 0.725, 0.9596], ["O", 0.9414, 0.3755, 0.8248], ["O", 0.1676, 0.9904, 0.5583], ["Ca", 0.8294, 0.5496, 0.9027], ["O", 0.7483, 0.7607, 0.6231], ["Ca", 0.8411, 0.5421, 0.6216], ["Ca", 0.322, 0.3273, 0.6413], ["O", 0.2597, 0.4753, 0.8523], ["O", 0.59, 0.0646, 0.493], ["O", 0.7784, 0.3062, 0.5028], ["O", 0.7173, 0.5362, 0.9558], ["Ca", 0.7452, 0.9473, 0.4096], ["Ca", 0.3207, 0.9909, 0.591], ["Ca", 0.2707, 0.6264, 0.6361], ["Ca", 0.7073, 0.4928, 0.3974], ["O", 0.89, 0.3722, 0.6468], ["Ca", 0.7713, 0.2946, 0.5598], ["Ca", 0.1632, 0.2489, 0.576], ["Ca", 0.6017, 0.0297, 0.5457], ["O", 0.4923, 0.5521, 0.3928], ["Ca", 0.3454, 0.5989, 0.562], ["Ca", 0.9917, 0.0737, 0.442], ["Ca", 0.5416, 0.5093, 0.6244], ["Ca", 0.7619, 0.9593, 0.608], ["Ca", 0.6248, 0.5363, 0.5316], ["O", 0.9903, 0.046, 0.4998], ["Ca", 0.4976, 0.7042, 0.7756], ["O", 0.0783, 0.5573, 0.7836], ["O", 0.7197, 0.6924, 0.3878], ["O", 0.4762, 0.3098, 0.9568], ["O", 0.8092, 0.507, 0.7645], ["Ca", 0.7858, 0.3228, 0.8582], ["O", 0.3652, 0.377, 0.3658], ["O", 0.2846, 0.4806, 0.957], ["O", 0.8916, 0.3586, 0.9053], ["O", 0.0365, 0.5713, 0.8993], ["O", 0.4648, 0.5907, 0.8987], ["Ca", 0.1476, 0.5798, 0.7301], ["O", 0.6716, 0.4905, 0.4511], ["Ca", 0.2292, 0.4102, 0.5017], ["Ca", 0.0008, 0.1732, 0.9056], ["Ca", 0.7706, 0.2585, 0.941], ["O", 0.3598, 0.4792, 0.6063], ["O", 0.5914, 0.3012, 0.8435], ["O", 0.7864, 0.9387, 0.9632], ["O", 0.7762, 0.9418, 0.5503], ["O", 0.2892, 0.0279, 0.4539], ["O", 0.0051, 0.7895, 0.9617], ["O", 0.1458, 0.3103, 0.9118], ["Ca", 0.5864, 0.1181, 0.8675], ["Ca", 0.2673, 0.2316, 0.4418], ["O", 0.3834, 0.8746, 0.3662], ["O", 0.8724, 0.8528, 0.4507], ["O", 0.7979, 0.0957, 0.4413], ["O", 0.5914, 0.6747, 0.728], ["Ca", 0.492, 0.002, 0.4492], ["Ca", 0.3955, 0.3398, 0.5631], ["Ca", 0.2656, 0.5434, 0.3959], ["Ca", 0.8386, 0.5081, 0.7056], ["Ca", 0.9696, 0.0167, 0.5554], ["O", 0.5265, 0.9694, 0.5947], ["Ca", 0.4591, 0.4528, 0.8572], ["O", 0.4736, 0.5594, 0.8111], ["O", 0.1111, 0.6043, 0.9874], ["O", 0.9644, 0.2196, 0.5645], ["Ca", 0.7655, 0.7019, 0.7517], ["O", 0.3001, 0.7696, 0.5945], ["O", 0.2531, 0.5124, 0.681], ["Ca", 0.73, 0.7035, 0.4508], ["O", 0.6984, 0.5122, 0.6615], ["O", 0.054, 0.9965, 0.3939], ["Ca", 0.5093, 0.7764, 0.6068], ["O", 0.015, 0.4394, 0.716], ["O", 0.9606, 0.9357, 0.6125], ["Ca", 0.0995, 0.8056, 0.5859], ["O", 0.3604, 0.8794, 0.9811], ["O", 0.0763, 0.25, 0.4555], ["Ca", 0.0218, 0.7795, 0.9052], ["O", 0.877, 0.8617, 0.3684], ["O", 0.8512, 0.7053, 0.6984], ["Ca", 0.9484, 0.2011, 0.6231], ["O", 0.7519, 0.1505, 0.8922], ["O", 0.5424, 0.628, 0.5721], ["O", 0.3445, 0.1894, 0.5979], ["Ca", 0.5427, 0.1669, 0.61], ["Ca", 0.8312, 0.4904, 0.4866], ["Ca", 0.9936, 0.731, 0.4064], ["O", 0.1944, 0.0792, 0.9662], ["O", 0.5741, 0.2351, 0.5572], ["O", 0.6765, 0.2887, 0.3929], ["O", 0.5921, 0.8376, 0.4368], ["Ca", 0.9026, 0.5706, 0.8152], ["O", 0.6533, 0.1491, 0.9796], ["Ca", 0.4713, 0.4647, 0.4531], ["O", 0.9294, 0.6079, 0.4476], ["Ca", 0.7978, 0.7329, 0.5589], ["Ca", 0.2775, 0.2638, 0.9495], ["Ca", 0.7892, 0.9885, 0.4882], ["O", 0.5527, 0.0355, 0.3898], ["O", 0.8826, 0.3855, 0.9831], ["O", 0.9947, 0.7195, 0.5462], ["Ca", 0.957, 0.7357, 0.4904], ["O", 0.4696, 0.6703, 0.6536], ["O", 0.292, 0.227, 0.5177], ["Ca", 0.2134, 0.7599, 0.9628], ["Ca", 0.9299, 0.7826, 0.6506], ["Ca", 0.9787, 0.3954, 0.7691], ["O", 0.5225, 0.3189, 0.6444], ["Ca", 0.5261, 0.751, 0.3926], ["Ca", 0.4908, 0.2272, 0.3916], ["O", 0.8036, 0.497, 0.5674], ["O", 0.8016, 0.7484, 0.9024], ["Ca", 0.7766, 0.9553, 0.9056], ["O", 0.2055, 0.747, 0.393], ["Ca", 0.0795, 0.4088, 0.8654], ["Ca", 0.4465, 0.7925, 0.9109], ["O", 0.9773, 0.9764, 0.9079], ["Ca", 0.2548, 0.5671, 0.902], ["Ca", 0.5039, 0.5198, 0.9491]]}, "structure_after_r2scan": {"lattice_angstrom": [[11.336, 0.0, 0.0], [0.0, 11.336, 0.0], [0.0, 0.0, 40.473]], "sites_fractional": [["Ga", 0.9825, 0.9739, 0.3539], ["Ga", 0.2667, 0.2514, 0.3501], ["Ga", 0.9906, 0.4767, 0.3526], ["Ga", 0.2586, 0.7745, 0.3501], ["Ga", 0.4899, 0.9847, 0.3497], ["Ga", 0.7645, 0.2798, 0.3551], ["Ga", 0.4709, 0.4854, 0.35], ["Ga", 0.7728, 0.7527, 0.3485], ["As", 0.1226, 0.3629, 0.317], ["As", 0.3833, 0.124, 0.3137], ["As", 0.122, 0.8813, 0.3148], ["As", 0.3651, 0.627, 0.3156], ["As", 0.6243, 0.3815, 0.3163], ["As", 0.8698, 0.1252, 0.3214], ["As", 0.6276, 0.8682, 0.3159], ["As", 0.8867, 0.6188, 0.3149], ["Ga", 0.9947, 0.2431, 0.2817], ["Ga", 0.251, 0.002, 0.2798], ["Ga", 0.0024, 0.7504, 0.2799], ["Ga", 0.2436, 0.4949, 0.2809], ["Ga", 0.5044, 0.2534, 0.2798], ["Ga", 0.7504, 0.0023, 0.2819], ["Ga", 0.4989, 0.748, 0.2804], ["Ga", 0.751, 0.5027, 0.2804], ["As", 0.125, 0.125, 0.2451], ["As", 0.375, 0.375, 0.2451], ["As", 0.125, 0.625, 0.2451], ["As", 0.375, 0.875, 0.2451], ["As", 0.625, 0.125, 0.2451], ["As", 0.875, 0.375, 0.2451], ["As", 0.625, 0.625, 0.2451], ["As", 0.875, 0.875, 0.2451], ["Ga", 0.0, 0.0, 0.2101], ["Ga", 0.25, 0.25, 0.2101], ["Ga", 0.0, 0.5, 0.2101], ["Ga", 0.25, 0.75, 0.2101], ["Ga", 0.5, 0.0, 0.2101], ["Ga", 0.75, 0.25, 0.2101], ["Ga", 0.5, 0.5, 0.2101], ["Ga", 0.75, 0.75, 0.2101], ["As", 0.125, 0.375, 0.1751], ["As", 0.375, 0.125, 0.1751], ["As", 0.125, 0.875, 0.1751], ["As", 0.375, 0.625, 0.1751], ["As", 0.625, 0.375, 0.1751], ["As", 0.875, 0.125, 0.1751], ["As", 0.625, 0.875, 0.1751], ["As", 0.875, 0.625, 0.1751], ["Ga", 0.0, 0.25, 0.14], ["Ga", 0.25, 0.0, 0.14], ["Ga", 0.0, 0.75, 0.14], ["Ga", 0.25, 0.5, 0.14], ["Ga", 0.5, 0.25, 0.14], ["Ga", 0.75, 0.0, 0.14], ["Ga", 0.5, 0.75, 0.14], ["Ga", 0.75, 0.5, 0.14], ["As", 0.125, 0.125, 0.105], ["As", 0.375, 0.375, 0.105], ["As", 0.125, 0.625, 0.105], ["As", 0.375, 0.875, 0.105], ["As", 0.625, 0.125, 0.105], ["As", 0.875, 0.375, 0.105], ["As", 0.625, 0.625, 0.105], ["As", 0.875, 0.875, 0.105], ["Ga", 0.002, 0.9976, 0.0702], ["Ga", 0.254, 0.2465, 0.0688], ["Ga", 0.0021, 0.4962, 0.0681], ["Ga", 0.2506, 0.7499, 0.0698], ["Ga", 0.4995, 0.0024, 0.0702], ["Ga", 0.7473, 0.2524, 0.0699], ["Ga", 0.5008, 0.5004, 0.0687], ["Ga", 0.7453, 0.7544, 0.0697], ["As", 0.1242, 0.3599, 0.0319], ["As", 0.3902, 0.1328, 0.0333], ["As", 0.1297, 0.8776, 0.0346], ["As", 0.3751, 0.6268, 0.0333], ["As", 0.6277, 0.3784, 0.0327], ["As", 0.8679, 0.1179, 0.0369], ["As", 0.6216, 0.8814, 0.0342], ["As", 0.8664, 0.6267, 0.0345], ["Ga", 0.9636, 0.2544, 1.0], ["Ga", 0.2735, 0.0018, 0.9993], ["Ga", 0.0157, 0.7239, 0.0028], ["Ga", 0.2359, 0.507, 0.9999], ["Ga", 0.5316, 0.2381, 0.9941], ["Ga", 0.7304, 0.0196, 0.9978], ["Ga", 0.4783, 0.7816, 0.9992], ["Ga", 0.7685, 0.4864, 0.997], ["Ca", 0.6942, 0.2581, 0.4495], ["O", 0.7566, 0.6706, 0.5058], ["Ca", 0.056, 0.4289, 0.659], ["Ca", 0.2417, 0.9698, 0.4013], ["O", 0.9506, 0.1832, 0.9594], ["Ca", 0.6673, 0.7405, 0.8586], ["Ca", 0.2741, 0.5299, 0.7999], ["O", 0.7394, 0.1481, 0.6236], ["Ca", 0.6532, 0.7055, 0.6747], ["Ca", 0.7119, 0.3118, 0.6573], ["O", 0.0195, 0.4477, 0.5004], ["Ca", 0.0068, 0.9909, 0.9632], ["O", 0.1994, 0.4477, 0.5546], ["Ca", 0.0328, 0.4399, 0.9419], ["Ca", 0.0507, 0.4456, 0.4413], ["O", 0.2596, 0.4499, 0.4444], ["O", 0.864, 0.3978, 0.3696], ["O", 0.0299, 0.6351, 0.6297], ["Ca", 0.7375, 0.7415, 0.957], ["O", 0.4429, 0.4508, 0.5122], ["O", 0.1233, 0.2745, 0.6305], ["O", 0.2467, 0.7586, 0.9119], ["Ca", 0.4237, 0.5761, 0.704], ["O", 0.4793, 0.2596, 0.4464], ["O", 0.2771, 0.1665, 0.3884], ["Ca", 0.012, 0.5175, 0.552], ["Ca", 0.663, 0.5253, 0.8026], ["O", 0.7588, 0.5459, 0.8503], ["Ca", 0.4891, 0.2373, 0.5029], ["Ca", 0.1951, 0.0527, 0.5042], ["O", 0.6625, 0.7321, 0.8013], ["O", 0.0646, 0.5347, 0.3887], ["O", 0.5874, 0.91, 0.8839], ["O", 0.3198, 0.624, 0.7488], ["Ca", 0.9668, 0.249, 0.5031], ["O", 0.5359, 0.7206, 0.9606], ["O", 0.9393, 0.3677, 0.8241], ["O", 0.1638, 0.9823, 0.557], ["Ca", 0.8319, 0.5549, 0.9015], ["O", 0.7416, 0.7589, 0.623], ["Ca", 0.8329, 0.5478, 0.6195], ["Ca", 0.316, 0.3255, 0.642], ["O", 0.2618, 0.4684, 0.8517], ["O", 0.5836, 0.0629, 0.4933], ["O", 0.7746, 0.3061, 0.5022], ["O", 0.7195, 0.5344, 0.9556], ["Ca", 0.7406, 0.9459, 0.4089], ["Ca", 0.3164, 0.9919, 0.5897], ["Ca", 0.2638, 0.6236, 0.6367], ["Ca", 0.7026, 0.4933, 0.3963], ["O", 0.8822, 0.3698, 0.6365], ["Ca", 0.7695, 0.3002, 0.5588], ["Ca", 0.1582, 0.2523, 0.576], ["Ca", 0.5992, 0.0319, 0.5459], ["O", 0.4899, 0.5503, 0.3927], ["Ca", 0.3392, 0.5961, 0.5627], ["Ca", 0.9859, 0.0712, 0.4412], ["Ca", 0.537, 0.5089, 0.6245], ["Ca", 0.7555, 0.9562, 0.6076], ["Ca", 0.6173, 0.5386, 0.5305], ["O", 0.9855, 0.0429, 0.4989], ["Ca", 0.4816, 0.7016, 0.7744], ["O", 0.0869, 0.5321, 0.7817], ["O", 0.7145, 0.6937, 0.3876], ["O", 0.4759, 0.3067, 0.9567], ["O", 0.8191, 0.5362, 0.7668], ["Ca", 0.781, 0.3224, 0.8589], ["O", 0.3627, 0.3755, 0.3654], ["O", 0.2859, 0.4874, 0.9567], ["O", 0.8899, 0.3641, 0.905], ["O", 0.0398, 0.5719, 0.8962], ["O", 0.467, 0.5925, 0.898], ["Ca", 0.1453, 0.5639, 0.7279], ["O", 0.6688, 0.4889, 0.4504], ["Ca", 0.2273, 0.4082, 0.5017], ["Ca", 0.9901, 0.1738, 0.9057], ["Ca", 0.771, 0.2666, 0.9427], ["O", 0.3544, 0.4772, 0.607], ["O", 0.5848, 0.293, 0.854], ["O", 0.795, 0.9331, 0.9649], ["O", 0.772, 0.9408, 0.55], ["O", 0.2848, 0.0264, 0.4535], ["O", 0.0214, 0.7905, 0.9615], ["O", 0.1426, 0.3089, 0.9123], ["Ca", 0.5835, 0.1191, 0.8785], ["Ca", 0.2629, 0.23, 0.4409], ["O", 0.3807, 0.8742, 0.3654], ["O", 0.8647, 0.8544, 0.4503], ["O", 0.7921, 0.0961, 0.4407], ["O", 0.5888, 0.6695, 0.7284], ["Ca", 0.4882, 0.0029, 0.4489], ["Ca", 0.3939, 0.3373, 0.5631], ["Ca", 0.2614, 0.5408, 0.3948], ["Ca", 0.8258, 0.5316, 0.7085], ["Ca", 0.9649, 0.0136, 0.5541], ["O", 0.5214, 0.968, 0.5942], ["Ca", 0.4639, 0.4511, 0.8568], ["O", 0.4717, 0.5447, 0.8074], ["O", 0.1076, 0.5983, 0.9882], ["O", 0.9607, 0.2155, 0.5633], ["Ca", 0.7555, 0.7275, 0.7531], ["O", 0.2948, 0.7658, 0.5949], ["O", 0.2476, 0.4997, 0.6802], ["Ca", 0.7251, 0.7037, 0.4498], ["O", 0.6984, 0.5163, 0.6628], ["O", 0.0507, 0.9922, 0.3939], ["Ca", 0.5024, 0.7752, 0.6065], ["O", 0.9943, 0.4374, 0.7133], ["O", 0.9556, 0.9342, 0.6115], ["Ca", 0.0959, 0.8053, 0.5851], ["O", 0.3614, 0.8775, 0.9815], ["O", 0.0722, 0.2477, 0.4549], ["Ca", 0.0324, 0.7812, 0.9058], ["O", 0.8741, 0.8604, 0.3682], ["O", 0.8393, 0.727, 0.6999], ["Ca", 0.9432, 0.1919, 0.6211], ["O", 0.7637, 0.1504, 0.8951], ["O", 0.5361, 0.6241, 0.5726], ["O", 0.3403, 0.1885, 0.598], ["Ca", 0.5396, 0.1655, 0.6109], ["Ca", 0.8273, 0.4925, 0.4864], ["Ca", 0.9919, 0.7289, 0.4055], ["O", 0.1979, 0.0843, 0.9679], ["O", 0.573, 0.2357, 0.5579], ["O", 0.6723, 0.289, 0.3923], ["O", 0.5864, 0.8373, 0.4368], ["Ca", 0.9278, 0.5619, 0.8178], ["O", 0.6539, 0.1455, 0.9787], ["Ca", 0.4677, 0.4621, 0.4518], ["O", 0.9285, 0.6097, 0.4482], ["Ca", 0.7919, 0.7321, 0.5576], ["Ca", 0.2764, 0.2641, 0.95], ["Ca", 0.7819, 0.9888, 0.4872], ["O", 0.5493, 0.0336, 0.3896], ["O", 0.8855, 0.3861, 0.9833], ["O", 0.9886, 0.718, 0.5458], ["Ca", 0.9501, 0.741, 0.49], ["O", 0.4636, 0.6686, 0.6541], ["O", 0.289, 0.2251, 0.5181], ["Ca", 0.2236, 0.7453, 0.9639], ["Ca", 0.9236, 0.7859, 0.6508], ["Ca", 0.9659, 0.3915, 0.7674], ["O", 0.5214, 0.3202, 0.6448], ["Ca", 0.5204, 0.7508, 0.3922], ["Ca", 0.4878, 0.225, 0.3907], ["O", 0.7968, 0.5024, 0.5649], ["O", 0.8042, 0.7515, 0.9032], ["Ca", 0.7862, 0.9551, 0.9083], ["O", 0.206, 0.7428, 0.3921], ["Ca", 0.0831, 0.4002, 0.8657], ["Ca", 0.4478, 0.7924, 0.9123], ["O", 0.9844, 0.9764, 0.9081], ["Ca", 0.2579, 0.5674, 0.9004], ["Ca", 0.5051, 0.517, 0.9487]]}, "definitions": "The barrier for holes is the channel's valence edge less the insulator's, and that for electrons is the insulator's conduction edge less the channel's. By our own rule, the glass's valence edge passes over one filled level for every 20 anions, which in oxides usually puts it 0.2 to 0.7 eV under the highest, and with nitrogen can put it further. Its conduction edge passes over up to as many empty levels that are spread over fewer than ten atoms.", "run_times": ["r²SCAN and HSE06 on the channel's crystal in our DFT code (8 atoms): 46 s on 16 vCPUs (Intel Xeon).", "melt, quench and vibrations of the glass with PET-MAD, 6 runs (112 atoms): 1,870 to 2,284 s each on 4 vCPUs (AMD EPYC).", "r²SCAN relaxation of the glass in our DFT code, 6 runs (112 atoms): 133 to 741 s each on 16 vCPUs (AMD EPYC).", "levels of the glass in our DFT code, once with HSE06 and twice with dielectric-dependent PBE0, 6 runs (112 atoms): 326 to 710 s each on 16 vCPUs (AMD EPYC, Intel Xeon).", "melt and quench of the insulator on the channel with PET-MAD, 10 runs (242 atoms): 567 to 1,224 s each on 16 vCPUs (AMD EPYC, Intel Xeon).", "r²SCAN relaxation of the stack in our DFT code, 10 runs (242 atoms): 323 to 1,012 s each on 16 vCPUs (AMD EPYC, Intel Xeon)."]}